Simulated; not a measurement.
{"material": "amorphous BNbO₄ on GaN", "family": "amorphous insulators on GaN and silicon carbide", "design": {"channel": "GaN", "host": "B", "guest": "Nb", "share": 0.5, "nitrogen": 0}, "what": "one periodic stack of amorphous BNbO₄ and GaN(0001), with two interfaces", "formula": "Ga120Nb19B19H18N120O85", "method": "Quenched from the melt with the learned potential PET-MAD, and partly relaxed in r²SCAN with the channel's inner planes held. The barriers use this stack's line-up, HSE06 edges for the channel, and dielectric-dependent PBE0 edges for the vibrating glass. The channel is two mirrored halves, whose backs are capped with hydrogen and face each other across a gap.", "check_against_measurements": {"summary": "Barriers for holes were compared with 18 photoemission values from three groups, mostly of simple oxides on GaN. A change of insulator within one group's values was 0.63 eV off, against 1.03 eV for predicting no change, but among the metal oxides alone it was hardly better than predicting no change. Barriers for electrons failed the same check (1.6 eV off, no better than no change), and oxynitrides, the interface's own dipole and the other properties are unchecked.", "properties": {"barrier for holes": {"bar": "missed, with an error in a change of 0.63 eV, where 0.5 was allowed and predicting no change gives 1.03", "least_change_taken_as_resolved": "0.65 eV"}}, "failed": {"barrier for electrons": "an error in a change of 1.63 eV, against a bar of 0.50 and 1.60 for predicting no change"}}, "known_limit": "Against 12 measured cases on GaN and SiC, ten of this method's conduction edges were within about 0.8 eV, as often high as low. MgO's was about 3 eV too low, and that of an oxide of Al and Ti 1.5 eV too high. So a change in the barrier for electrons between insulators was no better than predicting none.", "caveats": ["By our own rule, a cell is partly crystallised if its cations' strongest Bragg peak is over half a perfect crystal's. Glassy ones have 0.15 to 0.4 of it, and some lie between.", "The hybrid's gaps of these glasses can miss those of real films by about 2 eV either way. Silica's is 9.9 eV against a measured 8.9 (Afanas'ev and Stesmans, 2000), and MgO's barriers on GaN are 2.3 eV for holes and 0.1 for electrons, against a measured 1.2 and 2.8 (Supardan and colleagues, 2019)."], "quench_ps": 13.8, "partly_crystallised": false, "strongest_bragg_peak_of_the_cations": 0.213, "barriers_ev": {"electrons": 1.121, "holes": 1.741}, "r2scan_gap_at_one_k_point_ev": 2.304, "largest_force_left_ev_angstrom": 0.296, "structure_from_learned_potential": {"lattice_angstrom": [[9.567, 5.524, 0.0], [-9.567, 5.524, 0.0], [0.0, 0.0, 50.98]], "sites_fractional": [["Ga", 0.9996, 0.5049, 0.5462], ["Ga", 0.1697, 0.8369, 0.55], ["Ga", 0.0006, 0.0008, 0.5489], ["Ga", 0.1657, 0.3342, 0.5514], ["Ga", 0.328, 0.664, 0.5527], ["Ga", 0.335, 0.1614, 0.5515], ["Ga", 0.5052, 0.4991, 0.5507], ["Ga", 0.6668, 0.8322, 0.5505], ["Ga", 0.5016, 0.9971, 0.5507], ["Ga", 0.6737, 0.3341, 0.5511], ["Ga", 0.8308, 0.6682, 0.5495], ["Ga", 0.8343, 0.1658, 0.5478], ["N", 0.169, 0.6706, 0.5371], ["N", 0.3385, 0.9994, 0.5371], ["N", 0.1691, 0.1687, 0.5389], ["N", 0.3358, 0.4996, 0.5396], ["N", 0.4968, 0.8271, 0.5387], ["N", 0.5022, 0.3293, 0.539], ["N", 0.6657, 0.6676, 0.5371], ["N", 0.8335, 0.9981, 0.5367], ["N", 0.6661, 0.1652, 0.5375], ["N", 0.8307, 0.5037, 0.5366], ["N", 0.9993, 0.8325, 0.5377], ["N", 0.0004, 0.3344, 0.537], ["Ga", 0.1685, 0.6684, 0.4991], ["Ga", 0.3345, 0.0002, 0.4994], ["Ga", 0.1676, 0.1675, 0.4999], ["Ga", 0.3341, 0.5006, 0.5004], ["Ga", 0.4992, 0.8321, 0.5001], ["Ga", 0.5003, 0.3323, 0.5003], ["Ga", 0.6664, 0.667, 0.4993], ["Ga", 0.8329, 0.999, 0.4989], ["Ga", 0.6658, 0.1664, 0.4994], ["Ga", 0.8318, 0.5003, 0.4988], ["Ga", 0.9999, 0.8327, 0.4994], ["Ga", 0.0004, 0.3329, 0.4989], ["N", 0.0, 0.5, 0.4869], ["N", 0.1667, 0.8333, 0.4869], ["N", 0.0, 0.0, 0.4869], ["N", 0.1667, 0.3333, 0.4869], ["N", 0.3333, 0.6667, 0.4869], ["N", 0.3333, 0.1667, 0.4869], ["N", 0.5, 0.5, 0.4869], ["N", 0.6667, 0.8333, 0.4869], ["N", 0.5, 0.0, 0.4869], ["N", 0.6667, 0.3333, 0.4869], ["N", 0.8333, 0.6667, 0.4869], ["N", 0.8333, 0.1667, 0.4869], ["Ga", 0.0, 0.5, 0.4485], ["Ga", 0.1667, 0.8333, 0.4485], ["Ga", 0.0, 0.0, 0.4485], ["Ga", 0.1667, 0.3333, 0.4485], ["Ga", 0.3333, 0.6667, 0.4485], ["Ga", 0.3333, 0.1667, 0.4485], ["Ga", 0.5, 0.5, 0.4485], ["Ga", 0.6667, 0.8333, 0.4485], ["Ga", 0.5, 0.0, 0.4485], ["Ga", 0.6667, 0.3333, 0.4485], ["Ga", 0.8333, 0.6667, 0.4485], ["Ga", 0.8333, 0.1667, 0.4485], ["N", 0.1667, 0.6667, 0.4359], ["N", 0.3333, 1.0, 0.4359], ["N", 0.1667, 0.1667, 0.4359], ["N", 0.3333, 0.5, 0.4359], ["N", 0.5, 0.8333, 0.4359], ["N", 0.5, 0.3333, 0.4359], ["N", 0.6667, 0.6667, 0.4359], ["N", 0.8333, 1.0, 0.4359], ["N", 0.6667, 0.1667, 0.4359], ["N", 0.8333, 0.5, 0.4359], ["N", 0.0, 0.8333, 0.4359], ["N", 1.0, 0.3333, 0.4359], ["Ga", 0.1667, 0.6667, 0.3975], ["Ga", 0.3333, 1.0, 0.3975], ["Ga", 0.1667, 0.1667, 0.3975], ["Ga", 0.3333, 0.5, 0.3975], ["Ga", 0.5, 0.8333, 0.3975], ["Ga", 0.5, 0.3333, 0.3975], ["Ga", 0.6667, 0.6667, 0.3975], ["Ga", 0.8333, 1.0, 0.3975], ["Ga", 0.6667, 0.1667, 0.3975], ["Ga", 0.8333, 0.5, 0.3975], ["Ga", 0.0, 0.8333, 0.3975], ["Ga", 1.0, 0.3333, 0.3975], ["N", 0.0, 0.5, 0.385], ["N", 0.1667, 0.8333, 0.385], ["N", 0.0, 0.0, 0.385], ["N", 0.1667, 0.3333, 0.385], ["N", 0.3333, 0.6667, 0.385], ["N", 0.3333, 0.1667, 0.385], ["N", 0.5, 0.5, 0.385], ["N", 0.6667, 0.8333, 0.385], ["N", 0.5, 0.0, 0.385], ["N", 0.6667, 0.3333, 0.385], ["N", 0.8333, 0.6667, 0.385], ["N", 0.8333, 0.1667, 0.385], ["Ga", 0.0, 0.5, 0.3466], ["Ga", 0.1667, 0.8333, 0.3466], ["Ga", 0.0, 0.0, 0.3466], ["Ga", 0.1667, 0.3333, 0.3466], ["Ga", 0.3333, 0.6667, 0.3466], ["Ga", 0.3333, 0.1667, 0.3466], ["Ga", 0.5, 0.5, 0.3466], ["Ga", 0.6667, 0.8333, 0.3466], ["Ga", 0.5, 0.0, 0.3466], ["Ga", 0.6667, 0.3333, 0.3466], ["Ga", 0.8333, 0.6667, 0.3466], ["Ga", 0.8333, 0.1667, 0.3466], ["N", 0.1667, 0.6667, 0.334], ["N", 0.3333, 1.0, 0.334], ["N", 0.1667, 0.1667, 0.334], ["N", 0.3333, 0.5, 0.334], ["N", 0.5, 0.8333, 0.334], ["N", 0.5, 0.3333, 0.334], ["N", 0.6667, 0.6667, 0.334], ["N", 0.8333, 1.0, 0.334], ["N", 0.6667, 0.1667, 0.334], ["N", 0.8333, 0.5, 0.334], ["N", 0.0, 0.8333, 0.334], ["N", 1.0, 0.3333, 0.334], ["H", 0.3333, 1.0, 0.314], ["H", 0.1667, 0.1667, 0.314], ["H", 0.3333, 0.5, 0.314], ["H", 0.5, 0.8333, 0.314], ["H", 0.6667, 0.6667, 0.314], ["H", 0.6667, 0.1667, 0.314], ["H", 0.8333, 0.5, 0.314], ["H", 0.0, 0.8333, 0.314], ["H", 1.0, 0.3333, 0.314], ["Ga", 0.9969, 0.4986, 0.0005], ["Ga", 0.1719, 0.8357, 0.9986], ["Ga", 0.0021, 0.0027, 0.9985], ["Ga", 0.1657, 0.3326, 0.0012], ["Ga", 0.3357, 0.6661, 0.0003], ["Ga", 0.3332, 0.166, 0.0017], ["Ga", 0.5052, 0.4974, 0.9988], ["Ga", 0.6675, 0.8352, 0.0009], ["Ga", 0.5021, 0.0016, 0.0005], ["Ga", 0.672, 0.3384, 0.0019], ["Ga", 0.8345, 0.6737, 0.0002], ["Ga", 0.833, 0.1675, 0.9998], ["N", 0.1665, 0.6652, 0.0118], ["N", 0.3352, 0.0003, 0.0129], ["N", 0.1666, 0.1664, 0.0137], ["N", 0.338, 0.4998, 0.0115], ["N", 0.5001, 0.8333, 0.0133], ["N", 0.502, 0.332, 0.013], ["N", 0.6654, 0.6673, 0.0125], ["N", 0.8364, 0.0019, 0.0125], ["N", 0.6673, 0.1699, 0.013], ["N", 0.8345, 0.5073, 0.0134], ["N", 0.0056, 0.8371, 0.0115], ["N", 0.9986, 0.3335, 0.0127], ["Ga", 0.1667, 0.6668, 0.0504], ["Ga", 0.3335, 0.9997, 0.0509], ["Ga", 0.1661, 0.166, 0.0512], ["Ga", 0.3345, 0.5001, 0.0504], ["Ga", 0.5001, 0.8333, 0.0511], ["Ga", 0.5001, 0.3333, 0.0511], ["Ga", 0.6663, 0.6665, 0.0508], ["Ga", 0.8346, 0.0006, 0.0506], ["Ga", 0.6667, 0.1668, 0.0511], ["Ga", 0.8338, 0.5015, 0.0513], ["Ga", 0.0015, 0.8346, 0.0502], ["Ga", 0.9995, 0.333, 0.0509], ["N", 0.0, 0.5, 0.0635], ["N", 0.1667, 0.8333, 0.0635], ["N", 0.0, 0.0, 0.0635], ["N", 0.1667, 0.3333, 0.0635], ["N", 0.3333, 0.6667, 0.0635], ["N", 0.3333, 0.1667, 0.0635], ["N", 0.5, 0.5, 0.0635], ["N", 0.6667, 0.8333, 0.0635], ["N", 0.5, 0.0, 0.0635], ["N", 0.6667, 0.3333, 0.0635], ["N", 0.8333, 0.6667, 0.0635], ["N", 0.8333, 0.1667, 0.0635], ["Ga", 0.0, 0.5, 0.1019], ["Ga", 0.1667, 0.8333, 0.1019], ["Ga", 0.0, 0.0, 0.1019], ["Ga", 0.1667, 0.3333, 0.1019], ["Ga", 0.3333, 0.6667, 0.1019], ["Ga", 0.3333, 0.1667, 0.1019], ["Ga", 0.5, 0.5, 0.1019], ["Ga", 0.6667, 0.8333, 0.1019], ["Ga", 0.5, 0.0, 0.1019], ["Ga", 0.6667, 0.3333, 0.1019], ["Ga", 0.8333, 0.6667, 0.1019], ["Ga", 0.8333, 0.1667, 0.1019], ["N", 0.1667, 0.6667, 0.1144], ["N", 0.3333, 1.0, 0.1144], ["N", 0.1667, 0.1667, 0.1144], ["N", 0.3333, 0.5, 0.1144], ["N", 0.5, 0.8333, 0.1144], ["N", 0.5, 0.3333, 0.1144], ["N", 0.6667, 0.6667, 0.1144], ["N", 0.8333, 1.0, 0.1144], ["N", 0.6667, 0.1667, 0.1144], ["N", 0.8333, 0.5, 0.1144], ["N", 0.0, 0.8333, 0.1144], ["N", 1.0, 0.3333, 0.1144], ["Ga", 0.1667, 0.6667, 0.1528], ["Ga", 0.3333, 1.0, 0.1528], ["Ga", 0.1667, 0.1667, 0.1528], ["Ga", 0.3333, 0.5, 0.1528], ["Ga", 0.5, 0.8333, 0.1528], ["Ga", 0.5, 0.3333, 0.1528], ["Ga", 0.6667, 0.6667, 0.1528], ["Ga", 0.8333, 1.0, 0.1528], ["Ga", 0.6667, 0.1667, 0.1528], ["Ga", 0.8333, 0.5, 0.1528], ["Ga", 0.0, 0.8333, 0.1528], ["Ga", 1.0, 0.3333, 0.1528], ["N", 0.0, 0.5, 0.1654], ["N", 0.1667, 0.8333, 0.1654], ["N", 0.0, 0.0, 0.1654], ["N", 0.1667, 0.3333, 0.1654], ["N", 0.3333, 0.6667, 0.1654], ["N", 0.3333, 0.1667, 0.1654], ["N", 0.5, 0.5, 0.1654], ["N", 0.6667, 0.8333, 0.1654], ["N", 0.5, 0.0, 0.1654], ["N", 0.6667, 0.3333, 0.1654], ["N", 0.8333, 0.6667, 0.1654], ["N", 0.8333, 0.1667, 0.1654], ["Ga", 0.0, 0.5, 0.2038], ["Ga", 0.1667, 0.8333, 0.2038], ["Ga", 0.0, 0.0, 0.2038], ["Ga", 0.1667, 0.3333, 0.2038], ["Ga", 0.3333, 0.6667, 0.2038], ["Ga", 0.3333, 0.1667, 0.2038], ["Ga", 0.5, 0.5, 0.2038], ["Ga", 0.6667, 0.8333, 0.2038], ["Ga", 0.5, 0.0, 0.2038], ["Ga", 0.6667, 0.3333, 0.2038], ["Ga", 0.8333, 0.6667, 0.2038], ["Ga", 0.8333, 0.1667, 0.2038], ["N", 0.1667, 0.6667, 0.2163], ["N", 0.3333, 1.0, 0.2163], ["N", 0.1667, 0.1667, 0.2163], ["N", 0.3333, 0.5, 0.2163], ["N", 0.5, 0.8333, 0.2163], ["N", 0.5, 0.3333, 0.2163], ["N", 0.6667, 0.6667, 0.2163], ["N", 0.8333, 1.0, 0.2163], ["N", 0.6667, 0.1667, 0.2163], ["N", 0.8333, 0.5, 0.2163], ["N", 0.0, 0.8333, 0.2163], ["N", 1.0, 0.3333, 0.2163], ["H", 0.3333, 1.0, 0.2363], ["H", 0.1667, 0.1667, 0.2363], ["H", 0.3333, 0.5, 0.2363], ["H", 0.5, 0.8333, 0.2363], ["H", 0.6667, 0.6667, 0.2363], ["H", 0.6667, 0.1667, 0.2363], ["H", 0.8333, 0.5, 0.2363], ["H", 0.0, 0.8333, 0.2363], ["H", 1.0, 0.3333, 0.2363], ["O", 0.8276, 0.1372, 0.5838], ["O", 0.6868, 0.5339, 0.624], ["O", 0.2665, 0.7164, 0.6763], ["B", 0.8674, 0.3974, 0.5946], ["O", 0.239, 0.0791, 0.7408], ["O", 0.2306, 0.4022, 0.7675], ["Nb", 0.8692, 0.8581, 0.609], ["B", 0.8419, 0.4673, 0.9533], ["O", 0.7362, 0.3448, 0.5853], ["Nb", 0.692, 0.0165, 0.6053], ["O", 0.0718, 0.7332, 0.8537], ["O", 0.5392, 0.3358, 0.9282], ["B", 0.5854, 0.3999, 0.9516], ["B", 0.4548, 0.0974, 0.6763], ["O", 0.8542, 0.5416, 0.931], ["O", 0.3147, 0.0174, 0.8223], ["O", 0.1608, 0.8397, 0.7387], ["B", 0.8261, 0.9904, 0.902], ["Nb", 0.0753, 0.5885, 0.6665], ["Nb", 0.7048, 0.7616, 0.8789], ["O", 0.6903, 0.8465, 0.5868], ["O", 0.4428, 0.4616, 0.8749], ["O", 0.0256, 0.1811, 0.7338], ["B", 0.2056, 0.1991, 0.8284], ["O", 0.4832, 0.3463, 0.6428], ["B", 0.1377, 0.895, 0.6394], ["O", 0.9505, 0.4754, 0.9657], ["O", 0.3207, 0.1723, 0.9655], ["O", 0.55, 0.4967, 0.5854], ["O", 0.0448, 0.4819, 0.8209], ["O", 0.0566, 0.6146, 0.6328], ["Nb", 0.3073, 0.3099, 0.8876], ["O", 0.2161, 0.9467, 0.8846], ["B", 0.2406, 0.0331, 0.8023], ["O", 0.1959, 0.5718, 0.8644], ["O", 0.0197, 0.8327, 0.912], ["O", 0.1896, 0.1227, 0.806], ["O", 0.2718, 0.6355, 0.588], ["O", 0.2478, 0.9879, 0.6249], ["O", 0.7948, 0.9424, 0.6291], ["O", 0.4286, 0.2085, 0.8902], ["O", 0.3984, 0.9588, 0.6821], ["O", 0.2667, 0.1823, 0.851], ["O", 0.6672, 0.278, 0.8978], ["O", 0.9784, 0.389, 0.6727], ["Nb", 0.8485, 0.7119, 0.9287], ["Nb", 0.2178, 0.7455, 0.8753], ["B", 0.6583, 0.2111, 0.6491], ["O", 0.3249, 0.1246, 0.5865], ["O", 0.7838, 0.1471, 0.9651], ["O", 0.2167, 0.8476, 0.9631], ["Nb", 0.6821, 0.9922, 0.9436], ["O", 0.5349, 0.9826, 0.5863], ["B", 0.2815, 0.8463, 0.6733], ["O", 0.218, 0.9551, 0.7802], ["O", 0.8916, 0.2738, 0.8567], ["O", 0.0936, 0.0797, 0.6829], ["O", 0.9204, 0.3548, 0.6142], ["O", 0.8176, 0.093, 0.9144], ["O", 0.9854, 0.9846, 0.5856], ["O", 0.5153, 0.9029, 0.9222], ["B", 0.2052, 0.958, 0.7536], ["Nb", 0.882, 0.6159, 0.8419], ["O", 0.2931, 0.3408, 0.9227], ["O", 0.5634, 0.1704, 0.8514], ["Nb", 0.3757, 0.0679, 0.8573], ["O", 0.5352, 0.4711, 0.964], ["O", 0.9283, 0.6429, 0.806], ["O", 0.7001, 0.3873, 0.9638], ["O", 0.369, 0.1529, 0.6737], ["B", 0.6203, 0.4046, 0.6363], ["O", 0.6724, 0.1166, 0.6343], ["Nb", 0.1659, 0.1595, 0.7166], ["O", 0.876, 0.5087, 0.8741], ["Nb", 0.0566, 0.6428, 0.7322], ["O", 0.177, 0.8701, 0.5849], ["O", 0.1613, 0.4553, 0.6436], ["O", 0.0233, 0.0252, 0.9625], ["O", 0.9859, 0.513, 0.5822], ["O", 0.5038, 0.9824, 0.9646], ["O", 0.1359, 0.3111, 0.8782], ["B", 0.3691, 0.2451, 0.6553], ["O", 0.7447, 0.4196, 0.8334], ["O", 0.3428, 0.6789, 0.9636], ["O", 0.7977, 0.6727, 0.5874], ["O", 0.8378, 0.9663, 0.8762], ["O", 0.1645, 0.8458, 0.6626], ["Nb", 0.7543, 0.3233, 0.8636], ["O", 0.7822, 0.7053, 0.8494], ["B", 0.6701, 0.5604, 0.5985], ["Nb", 0.0855, 0.3621, 0.7494], ["O", 0.1574, 0.2928, 0.8274], ["O", 0.2878, 0.3306, 0.7105], ["O", 0.143, 0.3556, 0.587], ["O", 0.0014, 0.8544, 0.6329], ["O", 0.2448, 0.2381, 0.6497], ["O", 0.9438, 0.3501, 0.7726], ["O", 0.1523, 0.3107, 0.9657], ["Nb", 0.1261, 0.4866, 0.6065], ["O", 0.6988, 0.3431, 0.6401], ["O", 0.7024, 0.625, 0.9041], ["O", 0.1501, 0.0832, 0.9109], ["O", 0.1514, 0.6359, 0.7709], ["O", 0.9932, 0.6302, 0.6965], ["O", 0.7825, 0.8669, 0.9172], ["Nb", 0.1829, 0.1837, 0.9474], ["O", 0.9063, 0.562, 0.753], ["O", 0.5467, 0.7478, 0.8732], ["O", 0.5948, 0.1735, 0.6732], ["O", 0.0233, 0.212, 0.658], ["O", 0.6725, 0.8544, 0.965], ["O", 0.379, 0.8925, 0.8613], ["B", 0.5485, 0.2746, 0.9058], ["Nb", 0.995, 0.5291, 0.7887], ["B", 0.1299, 0.958, 0.9027], ["O", 0.8334, 0.7126, 0.9645], ["B", 0.1215, 0.1737, 0.6629], ["O", 0.2327, 0.7383, 0.9119], ["Nb", 0.3451, 0.8175, 0.944], ["B", 0.2504, 0.9955, 0.5973], ["O", 0.1164, 0.5102, 0.7251], ["Nb", 0.0883, 0.3839, 0.8497], ["B", 0.0508, 0.3456, 0.6575]]}, "structure_after_r2scan": {"lattice_angstrom": [[9.567, 5.524, 0.0], [-9.567, 5.524, 0.0], [0.0, 0.0, 50.98]], "sites_fractional": [["Ga", 0.9996, 0.507, 0.5464], ["Ga", 0.1703, 0.8392, 0.5507], ["Ga", 0.0006, 0.0027, 0.5492], ["Ga", 0.165, 0.3364, 0.5518], ["Ga", 0.3285, 0.6663, 0.5526], ["Ga", 0.3356, 0.1637, 0.5516], ["Ga", 0.5053, 0.5003, 0.5506], ["Ga", 0.6668, 0.834, 0.5506], ["Ga", 0.5017, 0.9986, 0.5505], ["Ga", 0.6739, 0.3361, 0.551], ["Ga", 0.8311, 0.6701, 0.5497], ["Ga", 0.8338, 0.1673, 0.5483], ["N", 0.1693, 0.6729, 0.5373], ["N", 0.3383, 0.0011, 0.5372], ["N", 0.1692, 0.1711, 0.5391], ["N", 0.3356, 0.501, 0.5397], ["N", 0.4972, 0.8286, 0.5386], ["N", 0.5025, 0.3309, 0.5389], ["N", 0.6663, 0.6694, 0.5372], ["N", 0.8337, 0.0003, 0.5369], ["N", 0.6666, 0.1669, 0.5375], ["N", 0.8313, 0.5061, 0.5365], ["N", 0.9998, 0.8345, 0.5381], ["N", 0.0002, 0.3363, 0.5373], ["Ga", 0.1685, 0.6689, 0.4993], ["Ga", 0.3345, 0.0003, 0.4995], ["Ga", 0.1677, 0.1679, 0.5001], ["Ga", 0.3338, 0.5006, 0.5005], ["Ga", 0.4992, 0.8323, 0.5001], ["Ga", 0.5003, 0.3324, 0.5002], ["Ga", 0.6665, 0.6673, 0.4993], ["Ga", 0.833, 0.9994, 0.499], ["Ga", 0.6659, 0.1665, 0.4994], ["Ga", 0.832, 0.5007, 0.4988], ["Ga", 1.0, 0.8329, 0.4995], ["Ga", 0.0004, 0.3331, 0.4991], ["N", 0.0, 0.5, 0.4869], ["N", 0.1667, 0.8333, 0.4869], ["N", 0.0, 0.0, 0.4869], ["N", 0.1667, 0.3333, 0.4869], ["N", 0.3333, 0.6667, 0.4869], ["N", 0.3333, 0.1667, 0.4869], ["N", 0.5, 0.5, 0.4869], ["N", 0.6667, 0.8333, 0.4869], ["N", 0.5, 0.0, 0.4869], ["N", 0.6667, 0.3333, 0.4869], ["N", 0.8333, 0.6667, 0.4869], ["N", 0.8333, 0.1667, 0.4869], ["Ga", 0.0, 0.5, 0.4485], ["Ga", 0.1667, 0.8333, 0.4485], ["Ga", 0.0, 0.0, 0.4485], ["Ga", 0.1667, 0.3333, 0.4485], ["Ga", 0.3333, 0.6667, 0.4485], ["Ga", 0.3333, 0.1667, 0.4485], ["Ga", 0.5, 0.5, 0.4485], ["Ga", 0.6667, 0.8333, 0.4485], ["Ga", 0.5, 0.0, 0.4485], ["Ga", 0.6667, 0.3333, 0.4485], ["Ga", 0.8333, 0.6667, 0.4485], ["Ga", 0.8333, 0.1667, 0.4485], ["N", 0.1667, 0.6667, 0.4359], ["N", 0.3333, 1.0, 0.4359], ["N", 0.1667, 0.1667, 0.4359], ["N", 0.3333, 0.5, 0.4359], ["N", 0.5, 0.8333, 0.4359], ["N", 0.5, 0.3333, 0.4359], ["N", 0.6667, 0.6667, 0.4359], ["N", 0.8333, 1.0, 0.4359], ["N", 0.6667, 0.1667, 0.4359], ["N", 0.8333, 0.5, 0.4359], ["N", 0.0, 0.8333, 0.4359], ["N", 1.0, 0.3333, 0.4359], ["Ga", 0.1667, 0.6667, 0.3975], ["Ga", 0.3333, 1.0, 0.3975], ["Ga", 0.1667, 0.1667, 0.3975], ["Ga", 0.3333, 0.5, 0.3975], ["Ga", 0.5, 0.8333, 0.3975], ["Ga", 0.5, 0.3333, 0.3975], ["Ga", 0.6667, 0.6667, 0.3975], ["Ga", 0.8333, 1.0, 0.3975], ["Ga", 0.6667, 0.1667, 0.3975], ["Ga", 0.8333, 0.5, 0.3975], ["Ga", 0.0, 0.8333, 0.3975], ["Ga", 1.0, 0.3333, 0.3975], ["N", 0.0, 0.5, 0.385], ["N", 0.1667, 0.8333, 0.385], ["N", 0.0, 0.0, 0.385], ["N", 0.1667, 0.3333, 0.385], ["N", 0.3333, 0.6667, 0.385], ["N", 0.3333, 0.1667, 0.385], ["N", 0.5, 0.5, 0.385], ["N", 0.6667, 0.8333, 0.385], ["N", 0.5, 0.0, 0.385], ["N", 0.6667, 0.3333, 0.385], ["N", 0.8333, 0.6667, 0.385], ["N", 0.8333, 0.1667, 0.385], ["Ga", 0.0, 0.5, 0.3466], ["Ga", 0.1667, 0.8333, 0.3466], ["Ga", 0.0, 0.0, 0.3466], ["Ga", 0.1667, 0.3333, 0.3466], ["Ga", 0.3333, 0.6667, 0.3466], ["Ga", 0.3333, 0.1667, 0.3466], ["Ga", 0.5, 0.5, 0.3466], ["Ga", 0.6667, 0.8333, 0.3466], ["Ga", 0.5, 0.0, 0.3466], ["Ga", 0.6667, 0.3333, 0.3466], ["Ga", 0.8333, 0.6667, 0.3466], ["Ga", 0.8333, 0.1667, 0.3466], ["N", 0.1667, 0.6667, 0.334], ["N", 0.3333, 1.0, 0.334], ["N", 0.1667, 0.1667, 0.334], ["N", 0.3333, 0.5, 0.334], ["N", 0.5, 0.8333, 0.334], ["N", 0.5, 0.3333, 0.334], ["N", 0.6667, 0.6667, 0.334], ["N", 0.8333, 1.0, 0.334], ["N", 0.6667, 0.1667, 0.334], ["N", 0.8333, 0.5, 0.334], ["N", 0.0, 0.8333, 0.334], ["N", 1.0, 0.3333, 0.334], ["H", 0.3333, 1.0, 0.314], ["H", 0.1667, 0.1667, 0.314], ["H", 0.3333, 0.5, 0.314], ["H", 0.5, 0.8333, 0.314], ["H", 0.6667, 0.6667, 0.314], ["H", 0.6667, 0.1667, 0.314], ["H", 0.8333, 0.5, 0.314], ["H", 0.0, 0.8333, 0.314], ["H", 1.0, 0.3333, 0.314], ["Ga", 0.9966, 0.4968, 0.0007], ["Ga", 0.17, 0.8339, 0.9992], ["Ga", 0.0007, 0.0007, 0.9986], ["Ga", 0.1649, 0.3307, 0.0004], ["Ga", 0.3341, 0.6649, 0.0001], ["Ga", 0.3316, 0.1638, 0.0017], ["Ga", 0.5044, 0.4947, 0.9983], ["Ga", 0.665, 0.8329, 0.0005], ["Ga", 0.4998, 0.9995, 0.0003], ["Ga", 0.6718, 0.3371, 0.0019], ["Ga", 0.8333, 0.6721, 0.0004], ["Ga", 0.8309, 0.1648, 0.9987], ["N", 0.1655, 0.6637, 0.012], ["N", 0.3341, 0.9989, 0.013], ["N", 0.1657, 0.1653, 0.0135], ["N", 0.3372, 0.498, 0.011], ["N", 0.4986, 0.832, 0.0132], ["N", 0.5013, 0.3299, 0.013], ["N", 0.6635, 0.6652, 0.0123], ["N", 0.8342, 0.9999, 0.012], ["N", 0.667, 0.1682, 0.0125], ["N", 0.8341, 0.506, 0.0134], ["N", 0.0039, 0.8356, 0.0118], ["N", 0.9975, 0.3302, 0.0123], ["Ga", 0.1666, 0.6666, 0.0505], ["Ga", 0.3335, 0.9997, 0.051], ["Ga", 0.1659, 0.1661, 0.0511], ["Ga", 0.3343, 0.4997, 0.0502], ["Ga", 0.4999, 0.8332, 0.051], ["Ga", 0.5, 0.3331, 0.0511], ["Ga", 0.6658, 0.6663, 0.0506], ["Ga", 0.834, 0.0004, 0.0504], ["Ga", 0.6667, 0.1666, 0.0508], ["Ga", 0.8337, 0.5015, 0.0513], ["Ga", 0.0011, 0.8344, 0.0504], ["Ga", 0.9993, 0.3323, 0.0506], ["N", 0.0, 0.5, 0.0635], ["N", 0.1667, 0.8333, 0.0635], ["N", 0.0, 0.0, 0.0635], ["N", 0.1667, 0.3333, 0.0635], ["N", 0.3333, 0.6667, 0.0635], ["N", 0.3333, 0.1667, 0.0635], ["N", 0.5, 0.5, 0.0635], ["N", 0.6667, 0.8333, 0.0635], ["N", 0.5, 0.0, 0.0635], ["N", 0.6667, 0.3333, 0.0635], ["N", 0.8333, 0.6667, 0.0635], ["N", 0.8333, 0.1667, 0.0635], ["Ga", 0.0, 0.5, 0.1019], ["Ga", 0.1667, 0.8333, 0.1019], ["Ga", 0.0, 0.0, 0.1019], ["Ga", 0.1667, 0.3333, 0.1019], ["Ga", 0.3333, 0.6667, 0.1019], ["Ga", 0.3333, 0.1667, 0.1019], ["Ga", 0.5, 0.5, 0.1019], ["Ga", 0.6667, 0.8333, 0.1019], ["Ga", 0.5, 0.0, 0.1019], ["Ga", 0.6667, 0.3333, 0.1019], ["Ga", 0.8333, 0.6667, 0.1019], ["Ga", 0.8333, 0.1667, 0.1019], ["N", 0.1667, 0.6667, 0.1144], ["N", 0.3333, 1.0, 0.1144], ["N", 0.1667, 0.1667, 0.1144], ["N", 0.3333, 0.5, 0.1144], ["N", 0.5, 0.8333, 0.1144], ["N", 0.5, 0.3333, 0.1144], ["N", 0.6667, 0.6667, 0.1144], ["N", 0.8333, 1.0, 0.1144], ["N", 0.6667, 0.1667, 0.1144], ["N", 0.8333, 0.5, 0.1144], ["N", 0.0, 0.8333, 0.1144], ["N", 1.0, 0.3333, 0.1144], ["Ga", 0.1667, 0.6667, 0.1528], ["Ga", 0.3333, 1.0, 0.1528], ["Ga", 0.1667, 0.1667, 0.1528], ["Ga", 0.3333, 0.5, 0.1528], ["Ga", 0.5, 0.8333, 0.1528], ["Ga", 0.5, 0.3333, 0.1528], ["Ga", 0.6667, 0.6667, 0.1528], ["Ga", 0.8333, 1.0, 0.1528], ["Ga", 0.6667, 0.1667, 0.1528], ["Ga", 0.8333, 0.5, 0.1528], ["Ga", 0.0, 0.8333, 0.1528], ["Ga", 1.0, 0.3333, 0.1528], ["N", 0.0, 0.5, 0.1654], ["N", 0.1667, 0.8333, 0.1654], ["N", 0.0, 0.0, 0.1654], ["N", 0.1667, 0.3333, 0.1654], ["N", 0.3333, 0.6667, 0.1654], ["N", 0.3333, 0.1667, 0.1654], ["N", 0.5, 0.5, 0.1654], ["N", 0.6667, 0.8333, 0.1654], ["N", 0.5, 0.0, 0.1654], ["N", 0.6667, 0.3333, 0.1654], ["N", 0.8333, 0.6667, 0.1654], ["N", 0.8333, 0.1667, 0.1654], ["Ga", 0.0, 0.5, 0.2038], ["Ga", 0.1667, 0.8333, 0.2038], ["Ga", 0.0, 0.0, 0.2038], ["Ga", 0.1667, 0.3333, 0.2038], ["Ga", 0.3333, 0.6667, 0.2038], ["Ga", 0.3333, 0.1667, 0.2038], ["Ga", 0.5, 0.5, 0.2038], ["Ga", 0.6667, 0.8333, 0.2038], ["Ga", 0.5, 0.0, 0.2038], ["Ga", 0.6667, 0.3333, 0.2038], ["Ga", 0.8333, 0.6667, 0.2038], ["Ga", 0.8333, 0.1667, 0.2038], ["N", 0.1667, 0.6667, 0.2163], ["N", 0.3333, 1.0, 0.2163], ["N", 0.1667, 0.1667, 0.2163], ["N", 0.3333, 0.5, 0.2163], ["N", 0.5, 0.8333, 0.2163], ["N", 0.5, 0.3333, 0.2163], ["N", 0.6667, 0.6667, 0.2163], ["N", 0.8333, 1.0, 0.2163], ["N", 0.6667, 0.1667, 0.2163], ["N", 0.8333, 0.5, 0.2163], ["N", 0.0, 0.8333, 0.2163], ["N", 1.0, 0.3333, 0.2163], ["H", 0.3333, 1.0, 0.2363], ["H", 0.1667, 0.1667, 0.2363], ["H", 0.3333, 0.5, 0.2363], ["H", 0.5, 0.8333, 0.2363], ["H", 0.6667, 0.6667, 0.2363], ["H", 0.6667, 0.1667, 0.2363], ["H", 0.8333, 0.5, 0.2363], ["H", 0.0, 0.8333, 0.2363], ["H", 1.0, 0.3333, 0.2363], ["O", 0.8261, 0.1445, 0.5845], ["O", 0.681, 0.5466, 0.6247], ["O", 0.2704, 0.7435, 0.6778], ["B", 0.8686, 0.4062, 0.595], ["O", 0.2678, 0.0916, 0.7395], ["O", 0.2575, 0.4375, 0.7703], ["Nb", 0.8646, 0.8639, 0.6088], ["B", 0.845, 0.4636, 0.9534], ["O", 0.7393, 0.3525, 0.5849], ["Nb", 0.6892, 0.022, 0.6056], ["O", 0.0301, 0.7059, 0.8567], ["O", 0.5302, 0.3056, 0.9302], ["B", 0.5827, 0.3859, 0.9519], ["B", 0.4462, 0.1229, 0.6805], ["O", 0.8598, 0.5405, 0.9317], ["O", 0.314, 0.0057, 0.8223], ["O", 0.1524, 0.8466, 0.7382], ["B", 0.7746, 0.9342, 0.8988], ["Nb", 0.0812, 0.6061, 0.6674], ["Nb", 0.6335, 0.6849, 0.8824], ["O", 0.6892, 0.85, 0.5868], ["O", 0.4686, 0.4605, 0.8752], ["O", 0.0478, 0.1687, 0.7414], ["B", 0.2131, 0.1955, 0.8285], ["O", 0.4885, 0.3867, 0.6504], ["B", 0.1321, 0.9057, 0.6401], ["O", 0.9511, 0.4663, 0.966], ["O", 0.3129, 0.1617, 0.9655], ["O", 0.5502, 0.4985, 0.5852], ["O", 0.0469, 0.4613, 0.8193], ["O", 0.0622, 0.6322, 0.6338], ["Nb", 0.32, 0.3078, 0.8876], ["O", 0.1958, 0.936, 0.8835], ["B", 0.2517, 0.0335, 0.8019], ["O", 0.1667, 0.5553, 0.8656], ["O", 0.9988, 0.8306, 0.9109], ["O", 0.2046, 0.1258, 0.8055], ["O", 0.2745, 0.6402, 0.588], ["O", 0.2431, 0.9973, 0.6255], ["O", 0.7931, 0.9513, 0.6289], ["O", 0.4244, 0.1903, 0.8911], ["O", 0.3795, 0.9851, 0.6873], ["O", 0.2746, 0.179, 0.851], ["O", 0.6572, 0.2426, 0.9005], ["O", 0.9804, 0.4058, 0.6731], ["Nb", 0.8336, 0.7005, 0.9291], ["Nb", 0.185, 0.7258, 0.8764], ["B", 0.6351, 0.2101, 0.6471], ["O", 0.3256, 0.1306, 0.5867], ["O", 0.7813, 0.1371, 0.9636], ["O", 0.2074, 0.8449, 0.9636], ["Nb", 0.6646, 0.9817, 0.9432], ["O", 0.533, 0.9843, 0.586], ["B", 0.275, 0.8695, 0.6761], ["O", 0.2345, 0.9634, 0.779], ["O", 0.8945, 0.2544, 0.8583], ["O", 0.0894, 0.0981, 0.6858], ["O", 0.9199, 0.3683, 0.6156], ["O", 0.7806, 0.0473, 0.9106], ["O", 0.9843, 0.9898, 0.5858], ["O", 0.4941, 0.8963, 0.9218], ["B", 0.2183, 0.9668, 0.7527], ["Nb", 0.8445, 0.5758, 0.8431], ["O", 0.3055, 0.3374, 0.9222], ["O", 0.5533, 0.1357, 0.8541], ["Nb", 0.3648, 0.0474, 0.858], ["O", 0.5312, 0.4576, 0.9638], ["O", 0.8993, 0.5992, 0.8074], ["O", 0.7024, 0.3835, 0.964], ["O", 0.3749, 0.1968, 0.6821], ["B", 0.6079, 0.4186, 0.6374], ["O", 0.6618, 0.1186, 0.6342], ["Nb", 0.1772, 0.1678, 0.7191], ["O", 0.8476, 0.4742, 0.876], ["Nb", 0.0581, 0.6477, 0.7328], ["O", 0.1801, 0.8758, 0.5855], ["O", 0.1621, 0.4665, 0.6437], ["O", 0.0212, 0.0218, 0.9626], ["O", 0.9886, 0.5196, 0.5823], ["O", 0.4953, 0.9791, 0.9644], ["O", 0.1607, 0.3208, 0.8772], ["B", 0.3736, 0.2828, 0.6621], ["O", 0.7266, 0.374, 0.8352], ["O", 0.3339, 0.6743, 0.9636], ["O", 0.7973, 0.677, 0.5876], ["O", 0.7682, 0.8919, 0.8738], ["O", 0.1585, 0.8636, 0.664], ["Nb", 0.7446, 0.2884, 0.866], ["O", 0.7278, 0.6423, 0.8508], ["B", 0.6695, 0.5664, 0.5985], ["Nb", 0.1285, 0.3784, 0.7476], ["O", 0.1564, 0.281, 0.8275], ["O", 0.2629, 0.3539, 0.7173], ["O", 0.1383, 0.3597, 0.5874], ["O", 0.996, 0.8623, 0.633], ["O", 0.248, 0.2653, 0.6545], ["O", 0.9727, 0.3593, 0.768], ["O", 0.1549, 0.3079, 0.9647], ["Nb", 0.1271, 0.4941, 0.6067], ["O", 0.661, 0.332, 0.6354], ["O", 0.6737, 0.5803, 0.9092], ["O", 0.1435, 0.0811, 0.9101], ["O", 0.1491, 0.6539, 0.7731], ["O", 0.9936, 0.6387, 0.6972], ["O", 0.7432, 0.8214, 0.9163], ["Nb", 0.1791, 0.1756, 0.9469], ["O", 0.9055, 0.5523, 0.7526], ["O", 0.4859, 0.6975, 0.8843], ["O", 0.5791, 0.1814, 0.6719], ["O", 0.0193, 0.2247, 0.6586], ["O", 0.6579, 0.8454, 0.9645], ["O", 0.349, 0.8637, 0.8615], ["B", 0.5415, 0.2472, 0.9076], ["Nb", 0.9961, 0.5191, 0.7879], ["B", 0.1122, 0.9517, 0.9017], ["O", 0.8266, 0.7067, 0.9648], ["B", 0.1188, 0.1926, 0.6659], ["O", 0.2071, 0.7273, 0.9129], ["Nb", 0.3293, 0.8092, 0.9438], ["B", 0.2496, 0.0021, 0.5979], ["O", 0.137, 0.5336, 0.7261], ["Nb", 0.0838, 0.3718, 0.8492], ["B", 0.0491, 0.3596, 0.6576]]}, "definitions": "The barrier for holes is the channel's valence edge less the insulator's, and that for electrons is the insulator's conduction edge less the channel's. By our own rule, the glass's valence edge passes over one filled level for every 20 anions, which in oxides usually puts it 0.2 to 0.7 eV under the highest, and with nitrogen can put it further. Its conduction edge passes over up to as many empty levels that are spread over fewer than ten atoms.", "run_times": ["r²SCAN and HSE06 on the channel's crystal (4 atoms): 11 s on 16 vCPUs (Intel Xeon).", "melt, quench and vibrations of the glass with PET-MAD, 6 runs (108 atoms): 1,906 to 2,306 s each on 4 vCPUs (AMD EPYC).", "r²SCAN relaxation of the glass in the DFT code, 6 runs (108 atoms): 277 to 721 s each on 16 vCPUs (AMD EPYC, Intel Xeon).", "levels of the glass in the DFT code, once with HSE06 and twice with dielectric-dependent PBE0, 6 runs (108 atoms): 418 to 646 s each on 16 vCPUs (AMD EPYC, Intel Xeon).", "melt and quench of the insulator on the channel with PET-MAD, 10 runs (291 atoms): 758 to 3,425 s each on 16 vCPUs (AMD EPYC, Intel Xeon).", "r²SCAN relaxation of the stack in the DFT code, 10 runs (381 atoms): 578 to 895 s each on 16 vCPUs (Intel Xeon)."]}